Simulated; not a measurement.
{"formula": "Mn6O7F5", "space_group": "Cm", "property": "dielectric response", "method": {"name": "r²SCAN+U (U = 1.7 eV on Mn) finite displacements for the vibrations and the Born charges, by forces and Berry phases, and HSE06 perturbation theory for the electronic permittivity, at 0 K, in its magnetic order and averaged over that order's domains", "program": "dft", "known_error": "In our tests of this method on magnetic insulators in which HSE06 gave a value, most of them with a U, the electronic permittivity was typically 5% from the measured one (12 crystals, whose mean errors reached 10%), and the static one typically 7% (15, many measured at room temperature, whose mean errors reached 21%)."}, "notes": ["Perturbation theory here doesn't take r²SCAN with spin, so the electronic permittivity is HSE06's, on the same structure.", "The indices and the reflectance, at normal incidence, hold well below the gap and above the vibrations, and the polarisability is by Clausius and Mossotti's relation. A single permittivity is a mean over directions, and the single index and the reflectance follow from the mean electronic permittivity. The principal indices are listed lowest first, and the birefringence is their spread.", "Tensors have x along a and y in the plane of a and b, and a Born tensor is that of the atom at its site's listed position, with a row for each direction of the field. An element's sites are numbered in the structure's order.", "The listed frequencies are harmonic, at Γ and transverse, with each degenerate set given once. Stability away from Γ wasn't calculated.", "The static permittivity is for a cell that keeps its shape, so it leaves out any part from a piezoelectric strain.", "The remaining notes are on the crystal's structure and ground state.", "In our tests on oxides, the gap in r²SCAN with a U missed measured ones by 0.5 eV on average, and was about as often too wide as too narrow.", "r²SCAN+U can choose the wrong magnetic order, or give one to a crystal that really has none."], "values": {"static_permittivity": 10.4, "electronic_permittivity": 4.53, "ionic_permittivity": 5.84, "refractive_index": 2.13, "principal_refractive_indices": [1.8, 2.199, 2.35], "birefringence": 0.55, "reflectance_below_the_gap": 0.13, "electronic_polarisability_Å3_per_formula_unit": 25.5, "static_permittivity_tensor": [[9.26, 0, 0.38], [0, 11.4, 0], [0.38, 0, 10.4]], "electronic_permittivity_tensor": [[3.82, 0, 0.77], [0, 5.52, 0], [0.77, 0, 4.26]], "born_charges_e": [{"site": "Mn1", "mean": 3.62, "tensor": [[2.75, 0, 0.41], [0, 5.38, 0], [0.43, 0, 2.73]]}, {"site": "Mn2", "mean": 3.09, "tensor": [[3.28, 0, 0.9], [0, 2.92, 0], [0.8, 0, 3.09]]}, {"site": "Mn3", "mean": 3.53, "tensor": [[3.28, 0, 0.91], [0, 3.1, 0], [1.16, 0, 4.2]]}, {"site": "Mn4", "mean": 3.39, "tensor": [[2.8, 0, 0.52], [0, 4.92, 0], [0.58, 0, 2.46]]}, {"site": "Mn5", "mean": 3.4, "tensor": [[3.41, 0, 1.18], [0, 2.82, 0], [1.33, 0, 3.97]]}, {"site": "Mn6", "mean": 3.97, "tensor": [[2.91, 0, 0.68], [0, 6.08, 0], [0.15, 0, 2.93]]}, {"site": "O1", "mean": -1.3, "tensor": [[-1.51, 0, -0.56], [0, -0.86, 0], [-0.45, 0, -1.52]]}, {"site": "O2", "mean": -2.27, "tensor": [[-1.29, 0.09, -0.64], [0.03, -3.49, -0.02], [-0.76, -0.19, -2.03]]}, {"site": "O3", "mean": -2.24, "tensor": [[-1.26, 0.01, -0.62], [0.08, -3.86, 0.2], [-0.65, 0.38, -1.59]]}, {"site": "O4", "mean": -2.07, "tensor": [[-1.52, 0.42, -0.71], [0.23, -3.21, 0.03], [-0.59, 0.16, -1.47]]}, {"site": "F1", "mean": -1.38, "tensor": [[-1.91, 0, 0.03], [0, -0.72, 0], [-0.04, 0, -1.51]]}, {"site": "F2", "mean": -1.33, "tensor": [[-1.79, 0, -0.12], [0, -0.66, 0], [0.14, 0, -1.55]]}, {"site": "F3", "mean": -1.19, "tensor": [[-1.94, 0, 0.15], [0, -0.63, 0], [0.42, 0, -1.0]]}, {"site": "F4", "mean": -1.46, "tensor": [[-1.3, 0, -0.05], [0, -0.62, 0], [-0.14, 0, -2.46]]}, {"site": "F5", "mean": -1.2, "tensor": [[-1.84, 0, -0.12], [0, -0.61, 0], [-0.39, 0, -1.17]]}], "infrared_active_frequencies_cm-1": [86, 99, 136, 153, 161, 162, 172, 180, 191, 196, 202, 218, 227, 231, 253, 254, 265, 275, 282, 286, 293, 302, 311, 328, 338, 344, 350, 359, 365, 377, 379, 409, 422, 424, 466, 470, 495, 506, 519, 542, 555, 564, 566, 585, 598, 616, 623, 642, 728, 736, 751], "permittivity_that_each_adds": [0.0, 0.04, 0.27, 0.01, 0.08, 0.01, 0.0, 0.04, 0.15, 0.0, 0.88, 0.01, 0.0, 0.07, 0.05, 0.19, 0.01, 0.0, 0.09, 0.41, 0.17, 0.09, 0.01, 0.0, 0.21, 0.09, 0.0, 0.01, 0.0, 0.0, 0.07, 0.02, 0.07, 0.42, 0.0, 0.02, 0.14, 0.0, 0.0, 0.08, 0.75, 0.13, 0.12, 0.03, 0.1, 0.01, 0.0, 0.98, 0.0, 0.0, 0.0], "other_optical_frequencies_cm-1": [], "highest_polar_longitudinal_frequency_cm-1": 832}, "structure": {"cell": {"a": 9.178, "b": 6.163, "c": 7.886, "beta": 117.65}, "sites": [["Mn", "2a", 0, 0, 0], ["Mn", "2a", 0.0094, 0, 0.4871], ["Mn", "2a", 0.3375, 0, 0.8335], ["Mn", "2a", 0.3496, 0, 0.3227], ["Mn", "2a", 0.666, 0, 0.1793], ["Mn", "2a", 0.6683, 0, 0.6482], ["O", "2a", 0.575, 0, 0.3909], ["O", "4b", 0.0007, 0.3025, 0.0052], ["O", "4b", 0.1734, 0.1976, 0.6608], ["O", "4b", 0.3427, 0.3048, 0.3227], ["F", "2a", 0.127, 0, 0.2973], ["F", "2a", 0.2174, 0, 0.0184], ["F", "2a", 0.4627, 0, 0.6389], ["F", "2a", 0.7684, 0, 0.9317], ["F", "2a", 0.885, 0, 0.6891]], "relaxed_in": "r²SCAN+U (U = 1.7 eV on Mn)", "starting_structure": "a calculated one from the Materials Project"}, "ground_state": {"method": "r²SCAN+U", "program": "dft", "energy_above_hull_meV_per_atom": 27, "magnetic_order": "antiferromagnetic"}, "notes_on_the_results": {"notes": ["Of the 5.84 that the ions add to the mean permittivity, 0.98 comes from the vibration at 642 cm⁻¹ (kinetic energy 80% O and 19% Mn), 0.88 from that at 202 cm⁻¹ (73% Mn and 20% F) and 0.75 from that at 555 cm⁻¹ (52% O, 34% Mn and 15% F). The lowest vibration that adds 0.1 or more is at 136 cm⁻¹ (61% Mn, 24% O and 15% F), and adds 0.27. The polar vibrations' mean frequency, weighted by what each adds and taken over inverse squares, is 282 cm⁻¹. That leaves out those under 136 cm⁻¹, which together add only 0.04.", "The lowest optical vibration's kinetic energy is 52% O and 47% F, and the highest one's 98% O.", "For comparison, the crystal was relaxed again and calculated wholly in PBEsol, with a U of 3.9 eV on Mn. Its volume there is 1.0% larger. Its gap on the k-mesh is then 1.34 eV. That gives a mean electronic permittivity of 5.52 and a static one of 11.3, with the lowest vibration at 75 cm⁻¹. That relaxation, and any run in PBEsol with phonons or Berry phases, count in this record's times, but not in its values."]}, "run_times": {"this_property": ["r²SCAN+U finite-difference Γ-point phonons with their ground state (36 atoms, 60 k-points, spin-polarised): 3.3 h on 16 vCPUs (Intel Xeon).", "r²SCAN+U single point with Berry-phase polarisation, 109 runs (36 atoms, 72 k-points, spin-polarised): 44 s to 3.7 min each on 16 vCPUs, summing to 3.4 h.", "HSE06 single point (36 atoms, 18 k-points, spin-polarised): 12 min on 16 vCPUs (AMD EPYC).", "HSE06 DFPT permittivity and Born charges with their ground state (36 atoms, 18 k-points, further k-points of its own for the field's response, spin-polarised): 23 min on 32 vCPUs (Intel Xeon).", "PBEsol+U single point, 3 runs (36 atoms, spin-polarised): from 15 s (24 k-points) to 67 s (120 k-points) on 16 vCPUs (Intel Xeon), summing to 1.9 min.", "PBEsol+U search for the lowest filling of the orbitals (36 atoms, 8 k-points, spin-polarised, light settings): 40 s on 4 vCPUs (Intel Xeon).", "PBEsol+U relaxation (36 atoms, 24 k-points, spin-polarised, 8 steps): 44 s on 16 vCPUs (Intel Xeon).", "PBEsol+U single point with band energies, 3 runs (36 atoms, 120 k-points, spin-polarised): from 55 s (bands at 30 k-points) to 2.2 min (bands at 108 k-points) on 16 vCPUs, summing to 5.3 min.", "PBEsol+U DFPT Γ-point phonons, permittivity and Born charges with their ground state (36 atoms, 72 k-points, further k-points of its own for the field's response, spin-polarised): 39 min on 16 vCPUs (Intel Xeon).", "Together these used 135 vCPU-hours."]}}